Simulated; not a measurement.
{"formula": "CaMg30CoO32", "space_group": "P4/mmm", "property": "band gap and magnetic moments under pressure", "method": {"name": "r²SCAN+U (U = 2.3 eV on Co), from cells of slightly less and more volume with the shape and atoms relaxed, at 0 K", "program": "dft", "known_error": "In our tests of r²SCAN on nine mostly stiff crystals without moments, the gap's dE/d ln V was on average 1.0 eV from the measured one and its dE/dP 7 meV per GPa, though a soft crystal's error per GPa can be many times that, and those tests say nothing of a magnet's slopes."}, "notes": ["The remaining notes are on the crystal's structure and ground state.", "In our tests on oxides, the gap in r²SCAN with a U missed measured ones by 0.5 eV on average, and was about as often too wide as too narrow.", "r²SCAN+U can choose the wrong magnetic order, or give one to a crystal that really has none."], "caution": "The crystal's structure or ground state is in some doubt; see the notes after the results.", "structure": {"cell": {"a": 8.463, "c": 8.455}, "sites": [["Ca", "1a", 0, 0, 0], ["Mg", "1c", 0.5, 0.5, 0], ["Mg", "1d", 0.5, 0.5, 0.5], ["Mg", "2e", 0, 0.5, 0.5], ["Mg", "2f", 0, 0.5, 0], ["Mg", "4j", 0.253, 0.253, 0], ["Mg", "4k", 0.25, 0.25, 0.5], ["Mg", "8s", 0.2534, 0, 0.2532], ["Mg", "8t", 0.2503, 0.5, 0.2505], ["Co", "1b", 0, 0, 0.5], ["O", "2g", 0, 0, 0.261], ["O", "2h", 0.5, 0.5, 0.2504], ["O", "4i", 0, 0.5, 0.2518], ["O", "4l", 0.2625, 0, 0], ["O", "4m", 0.2558, 0, 0.5], ["O", "4n", 0.2522, 0.5, 0], ["O", "4o", 0.2509, 0.5, 0.5], ["O", "8r", 0.2497, 0.2497, 0.2501]], "relaxed_in": "r²SCAN+U (U = 2.3 eV on Co)", "starting_structure": "a calculated one from the Materials Project"}, "values": {"gap_slope_with_pressure_meV_per_GPa": -12.2, "gap_slope_with_log_volume_eV": 2.02, "least_direct_gap_slope_with_log_volume_eV": null, "log_moment_slope_with_log_volume": null, "hydrostatic_bulk_modulus_GPa": 165}, "ground_state": {"method": "r²SCAN+U", "program": "dft", "energy_above_hull_meV_per_atom": 17, "band_gap_eV": 3.35, "magnetic_order": "ferromagnetic", "kind_of_order_is_decided_in_this_method": false}, "notes_on_the_results": {"notes": ["With 2% less and more volume (steps of 0.02 in ln V), and the shape and atoms relaxed, in the same magnetic order, the pressure changes by +3.43 and −3.16 GPa, which is a bulk modulus of 165 GPa. Each 1% of volume changes a by 0.33% and c by 0.33%.", "The r²SCAN+U gap changes by −43 meV when squeezed and by +38 meV when stretched, so dE/d ln V is 2.02 eV and dE/dP is −12.2 meV per GPa.", "The least direct gap is given no slope, since the cell folds the bands of a smaller one.", "The moments are too weak for a slope, at 0.048 μB per atom. From the squeezed cell to the stretched one, the integral of the spin density's size is 0.048, 0.048 and 0.048 μB per atom.", "The remaining notes are on the crystal's structure and ground state.", "The magnetic order is undecided, since the lowest states are too close to rank with confidence. The spins lie 8.5 Å or more apart and hardly couple, so they would be paramagnetic at all but the lowest temperatures.", "The gap depends on the order: in r²SCAN+U and on the same k-points, another state, with opposed spins and no net moment, has a gap that is 0.19 eV wider."]}, "run_times": {"this_property": ["r²SCAN+U relaxation in a fixed cell, 7 runs (64 atoms, 80 k-points, spin-polarised): from 1.9 min (3 steps) to 6.6 min (4 steps) on 16 vCPUs, summing to 27 min.", "r²SCAN+U single point with band energies, 3 runs (64 atoms, 80 k-points, spin-polarised): from 81 s (bands at 16 k-points) to 2.6 min (bands at 28 k-points) on 16 vCPUs (Intel Xeon), summing to 6.0 min.", "Together these used 8.9 vCPU-hours."]}}